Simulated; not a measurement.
{"formula": "CaMg4Sn2", "space_group": "P4_2/mnm", "property": "Mössbauer parameters", "of": {"nucleus": "119Sn"}, "method": {"name": "r²SCAN", "program": "dft", "known_error": "In our tests its isomer shifts missed 27 measured ones by 0.12 mm/s on average, and its splittings were typically a quarter off, and too large for tin(II)."}, "notes": ["The parameters are for atoms at rest. Velocities are for the γ ray of 23.87 keV. The splitting has the sign of eQVzz, for the excited level's tabulated quadrupole moment Q of −132 mb (Stone, IAEA, INDC(NDS)-0833, 2021).", "The isomer shift is against CaSnO₃ or SnO₂, from the density at the nucleus by a straight line that is fitted to the measured shifts of 27 sites. How well it ranks similar crystals hasn't been tested.", "Spin–orbit coupling is left out, which can move the gradients at and beside Sn. In our tests it moved some heavy elements' by next to nothing, and Bi's in Bi₂Se₃ by over half."], "structure": {"cell": {"a": 8.817, "c": 4.558}, "sites": [["Ca", "2a", 0, 0, 0], ["Mg", "8i", 0.1552, 0.5924, 0], ["Sn", "4f", 0.2924, 0.2924, 0]], "relaxed_in": "r²SCAN", "starting_structure": "a calculated one from the Alexandria database"}, "values": {"sites": {"Sn": {"isomer_shift_mm_per_s": 1.9, "quadrupole_splitting_mm_per_s": -0.63, "Vzz_1e21_V_per_m2": 7.23, "asymmetry": 0.53, "Vzz_axis": "at right angles to c"}}}, "ground_state": {"method": "r²SCAN", "program": "dft", "energy_above_hull_meV_per_atom": 54, "magnetic_order": "none"}, "notes_on_the_results": {"notes": ["By Löwdin's projections, Sn's valence shell holds 1.67 s and 4.27 p electrons, of which the p orbital along the axis of Vzz holds 1.37 electrons, and the two across it 1.45 each on average. These counts move charge from anions to cations, so they compare only between sites with like neighbours, and to about 0.03 electron. In our tests an imbalance of under 0.2 electron followed the gradient poorly. In a few test crystals an s electron was worth about +3.6 mm/s of shift, and a p electron −0.4."]}, "run_times": {"this_property": ["r²SCAN single point with electric field gradients (14 atoms, 500 k-points): 14 s on 16 vCPUs (AMD EPYC).", "r²SCAN single point with electric field gradients (14 atoms, 252 k-points): 27 s on 4 vCPUs (AMD EPYC).", "r²SCAN single point (14 atoms, 252 k-points): 40 s on 4 vCPUs (AMD EPYC).", "Together these used 8.2 vCPU-minutes."]}}